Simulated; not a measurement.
{"formula": "YMgAl", "space_group": "P-62m", "property": "Seebeck coefficient against doping and temperature", "of": {"carriers": "holes"}, "method": {"name": "Boltzmann equation at a constant relaxation time, on r²SCAN's bands with spin–orbit coupling", "program": "The DFT code and BoltzTraP2 26.3.1", "known_error": "In our tests on six undoped semimetals at 300 K, it had the wrong sign in four, and missed the measured coefficients by 9 to 177 μV/K. In later tests with the DFT code on ScAs and WSi₂, whose bands overlap by over 1 eV, it had the right signs, and missed their small coefficients by up to 7 μV/K. Our only test on a doped crystal whose bands overlap by over 0.1 eV in r²SCAN was Cu₃SbSe₄, which is really a semiconductor, and there it missed measured coefficients by up to 340 μV/K."}, "notes": ["Each mass is that of one parabolic band with as many holes and the same conductivity or Seebeck coefficient. Those are of the holes alone, and count the undoped crystal's own among them.", "The values without an axis are for grains of all orientations side by side.", "While one sign of carrier conducts, the coefficient depends on how the relaxation time changes with energy, and not on its length. The second set of values has scattering in proportion to the density of states, which in doped crystals missed measurements by more, nearly always falling short, and sometimes had the wrong sign. Among undoped semimetals it had the measured sign in CoSi, NbP, NbAs, TaAs and ScAs, but on r²SCAN's bands not in Fe₂VAl.", "Doping only moves the Fermi level in the static crystal's bands, which is crude at 10²¹ per cm³. Phonon drag and polarons are left out, and whether the crystal can be so doped or so heated isn't calculated."], "caution": "Some of these results are doubtful; see the notes after them.", "structure": {"cell": {"a": 7.361, "c": 4.551}, "sites": [["Y", "3f", 0.4332, 0, 0], ["Mg", "3g", 0.7591, 0, 0.5], ["Al", "1a", 0, 0, 0], ["Al", "2d", "1/3", "2/3", 0.5]], "relaxed_in": "r²SCAN", "starting_structure": "a calculated one from the Materials Project"}, "values": {"net_doping_per_cm3": [1e+18, 1e+19, 1e+20, 1e+21], "seebeck_coefficient_microvolt_per_K": {"300 K": [-17, -17, -16, 18], "600 K": [-26, -26, -23, 25], "900 K": [-24, -24, -20, 24]}, "seebeck_coefficient_with_scattering_by_density_of_states_microvolt_per_K": {"300 K": [13, 13, 12, -22], "600 K": [12, 12, 9, -22], "900 K": [6, 6, 4, -16]}, "seebeck_coefficient_by_axis_microvolt_per_K": {"a": {"300 K": [-14, -14, -11, 31], "600 K": [-24, -23, -17, 43], "900 K": [-24, -23, -18, 38]}, "c": {"300 K": [-19, -19, -19, 0], "600 K": [-28, -28, -28, 3], "900 K": [-24, -24, -23, 8]}}, "conductivity_over_relaxation_time_1e18_per_ohm_m_s": {"300 K": [67, 66, 64, 58], "600 K": [69, 68, 67, 65], "900 K": [74, 74, 73, 73]}, "conductivity_over_relaxation_time_by_axis_1e18_per_ohm_m_s": {"a": {"300 K": [42, 42, 41, 50], "600 K": [46, 46, 46, 53], "900 K": [54, 54, 54, 58]}, "c": {"300 K": [110, 110, 110, 75], "600 K": [110, 110, 110, 89], "900 K": [110, 110, 110, 100]}}, "undoped_seebeck_coefficient_microvolt_per_K": {"300 K": -17, "600 K": -26, "900 K": -24}, "undoped_seebeck_coefficient_with_scattering_by_density_of_states_microvolt_per_K": {"300 K": 13, "600 K": 12, "900 K": 6}, "undoped_seebeck_coefficient_by_axis_microvolt_per_K": {"a": {"300 K": -14, "600 K": -24, "900 K": -24}, "c": {"300 K": -19, "600 K": -28, "900 K": -24}}, "undoped_conductivity_over_relaxation_time_1e18_per_ohm_m_s": {"300 K": 67, "600 K": 69, "900 K": 74}, "undoped_conductivity_over_relaxation_time_by_axis_1e18_per_ohm_m_s": {"a": {"300 K": 42, "600 K": 46, "900 K": 54}, "c": {"300 K": 110, "600 K": 110, "900 K": 110}}, "undoped_carriers_of_each_sign_per_cm3": {"300 K": 4.1e+20, "600 K": 4.8e+20, "900 K": 6.1e+20}, "fermi_level_below_the_valence_band_top_eV": {"300 K": [0.54, 0.54, 0.55, 0.71], "600 K": [0.55, 0.55, 0.56, 0.7], "900 K": [0.56, 0.56, 0.57, 0.68]}, "conductivity_mass_in_electron_masses": {"300 K": [0.41, 0.41, 0.43, 0.55], "600 K": [0.44, 0.45, 0.46, 0.57], "900 K": [0.5, 0.5, 0.51, 0.61]}, "seebeck_mass_in_electron_masses": {"300 K": [0.43, 0.43, 0.45, 1.3], "600 K": [0.56, 0.57, 0.6, 1.2], "900 K": [0.75, 0.76, 0.79, 1.2]}, "highest_power_factor_over_relaxation_time_1e10_W_per_m_K2_s": {"300 K": 1.8, "600 K": 4.1, "900 K": 4.1}, "doping_at_that_power_factor_per_cm3": {"300 K": 1e+21, "600 K": 1e+21, "900 K": 1e+21}, "seebeck_coefficient_at_that_power_factor_microvolt_per_K": {"300 K": 18, "600 K": 25, "900 K": 24}, "overlap_of_these_bands_eV": 0.74}, "ground_state": {"method": "r²SCAN", "program": "dft", "energy_above_hull_meV_per_atom": 0, "magnetic_order": "none"}, "notes_on_the_results": {"notes": ["The undoped crystal's own electrons and holes change the coefficient by 10 μV/K or more up to 10²¹ per cm³ at 300 K, up to 10²¹ at 600 K and up to 10²¹ at 900 K, and the second set's often at heavier doping and lower temperature too. Those values, of which some even have their sign reversed, hang on the overlap, and on giving electrons and holes the same relaxation time. r²SCAN can close a real gap. HSE06 gives these bands no gap.", "The bands have an overlap of 0.74 eV, against an overlap of 0.73 eV without spin–orbit coupling. A narrow gap or an overlap can change much with the method, and these results with it.", "Within 0.3 eV of their top, the valence bands have maxima at Γ (one valley) and at Γ (one valley, 0.02 eV lower).", "BoltzTraP2 interpolated the bands from 617 k-points that symmetry leaves distinct, and misses further points in and around the overlap by about 2 meV.", "If the real crystal has a gap, even HSE06 may leave it too narrow or closed, since the structure was relaxed without one, which can move the bonds that set it.", "The undoped values hang on the overlap, and the coefficient above all on the assumption that electrons and holes have the same relaxation time. At 300, 600 and 900 K the two sets disagree even in its sign, so the bands alone don't settle it.", "The highest power factor is sought among the dopings of 10¹⁷ to 10²¹ per cm³ that give the coefficient the carriers' own sign, and leave the Fermi level within 0.5 eV of the overlap. At 300, 600 and 900 K it is still rising at one of those limits. At 300, 600 and 900 K its coefficient is under 100 μV/K in size, so the carriers' own conduction of heat would leave a poor thermoelectric.", "The remaining notes are on the crystal's structure and ground state.", "Learned potentials relaxed some other structures of this formula and put them higher, and DFT didn't calculate them, so one may still be lower."]}, "run_times": {"this_property": ["r²SCAN+SOC single point with band energies, 4 runs (9 atoms, 324 k-points): from 13 s (bands at 25 k-points) to 52 s (bands at 242 k-points) on 16 vCPUs (AMD EPYC), summing to 2.2 min.", "BoltzTraP2, band interpolation and Boltzmann transport (9 atoms, 26 bands, 617 irreducible k-points): 23 s on 4 vCPUs (AMD EPYC).", "BoltzTraP2, band interpolation and search for valleys (9 atoms, 26 bands, 617 irreducible k-points): 15 s on 4 vCPUs (AMD EPYC).", "Together these used 39 vCPU-minutes."]}}